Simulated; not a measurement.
{"formula": "Mg6ZnMnO8", "space_group": "P4/mmm", "property": "refractive index and optical absorption", "method": {"name": "r²SCAN+U by independent particles, moved to HSE06's gap, without excitons, local fields, phonons or spin–orbit coupling", "program": "dft", "known_error": "We have no test on magnets, and in our tests on 54 other crystals with direct gaps over 1.2 eV, it missed the refractive index measured below the gap by 3% on average."}, "notes": ["In a magnet one shift for all transitions is crude, and those within an ion's own shell, which colour many such crystals, are missing.", "The onsets share the error of HSE06's gap. In our tests on eight chalcogenides of divalent manganese, HSE06 missed the measured gap by 0.3 eV on average, and was about 1 eV too narrow in the one oxide.", "The remaining notes are on the crystal's structure and ground state.", "In our tests on oxides of divalent Mn or Ni, the gap in r²SCAN with a U was mostly too narrow, by up to 1.8 eV.", "r²SCAN+U can choose the wrong magnetic order, or give one to a crystal that really has none."], "structure": {"cell": {"a": 4.253, "c": 8.5}, "sites": [["Mg", "1a", 0, 0, 0], ["Mg", "1c", 0.5, 0.5, 0], ["Mg", "4i", 0, 0.5, 0.2478], ["Zn", "1b", 0, 0, 0.5], ["Mn", "1d", 0.5, 0.5, 0.5], ["O", "2e", 0, 0.5, 0.5], ["O", "2f", 0, 0.5, 0], ["O", "2g", 0, 0, 0.2476], ["O", "2h", 0.5, 0.5, 0.2419]], "relaxed_in": "r²SCAN+U (U = 1.7 eV on Mn)", "starting_structure": "a calculated one from the Materials Project"}, "values": {"refractive_index_at_long_wavelengths": 1.79, "electronic_permittivity": 3.21, "refractive_index_at_589_nm": 1.82, "refractive_index_at_589_nm_by_polarisation": {"across c": 1.82, "along c": 1.8}, "birefringence_at_long_wavelengths": 0.017, "birefringence_at_589_nm": 0.02, "abbe_number": 46, "onset_of_direct_absorption_at_1_per_μm_eV": 4.42, "onset_above_band_gap_eV": 1.15, "onset_of_direct_absorption_at_10_per_μm_eV": 6.09, "direct_absorption_at_589_nm_per_μm": 0, "efficiency_of_an_ideal_solar_cell_0.5_μm_thick_by_direct_absorption_percent": 0.1}, "ground_state": {"method": "r²SCAN+U", "program": "dft", "energy_above_hull_meV_per_atom": 27, "magnetic_order": "antiferromagnetic"}, "notes_on_the_results": {"notes": ["Every transition is moved up by 0.90 eV, which makes the least direct gap 3.44 eV, as in HSE06. The band gap in HSE06 is 3.27 eV, and without phonons nothing is absorbed between the two. The calculated cell, of 32 atoms, is nearly 16 copies of a smaller one, whose bands it folds together, so the least direct gap here may be an indirect gap of that smaller cell.", "The transition across r²SCAN+U's least direct gap is forbidden or nearly so: its Kane energy 2|p|²/m is under 0.01 eV. The first transition at that point whose mean Kane energy is 1 eV or more lies 2.05 eV higher.", "Direct absorption that is under 1 per μm, but can still matter in a thick piece, begins at the least direct gap of 3.44 eV.", "Some polarisation reaches 1 per μm at 4.24 eV, and at 5.48 eV all of them do, a spread of 1.24 eV. By axis, it is first reached at 4.24 eV across c and 5.48 eV along c. In between, the strongest absorption falls back to 1.5 per μm, at 5.28 eV.", "Up to 10 eV, the mean ε₂, smoothed by 0.1 eV, has peaks of 2.1 at 6.9 eV and 2.6 at 8.4 eV."]}, "run_times": {"this_property": ["HSE06 single point (32 atoms, 32 k-points, spin-polarised): 31 s on 16 vCPUs (AMD EPYC).", "r²SCAN+U single point with independent-particle optics (32 atoms, 108 k-points, 221 bands, k·p interpolation between the k-points, spin-polarised): 69 s on 16 vCPUs (AMD EPYC).", "r²SCAN+U single point with independent-particle optics (32 atoms, 108 k-points, 1 k-point for the optics, 55 empty bands, spin-polarised): 33 s on 16 vCPUs (AMD EPYC).", "Together these used 35 vCPU-minutes."]}}